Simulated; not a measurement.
{"formula": "TiCoCu", "space_group": "Cmcm", "property": "relaxed structure and formation energy", "method": {"name": "r²SCAN", "program": "dft", "known_error": "On alloys and other crystals with few anions or none in our tests, it missed measured formation enthalpies by 0.05 eV per atom and volumes by 1.5% on average. Its competing phases and elements may have used any of our builds. Put on one zero, their energies agreed within 0.13 meV per atom in nine of ten, but about one magnetic run in fifty ended in another state."}, "notes": ["A learned potential took the relaxation's first steps, and DFT finished it. No distortion of lower symmetry was looked for, except any that an order of spins or orbitals brings, so the crystal may be unstable against one.", "The hull is built from a list of measured and predicted phases of these elements, in the same method. Most of those were relaxed by a learned potential and then loosely by DFT, which in a few left the potential's cell as it was.", "In our tests the cohesive energies of 22 transition metals missed by 0.4 eV per atom on average, and a compound carries its elements' errors in proportion.", "The states at the Fermi level are averaged over about 0.1 eV.", "The formation energy is relative to ω-Ti (lower in r²SCAN than its usual form), ferromagnetic fcc Co (lower in r²SCAN than its usual form) and fcc Cu.", "r²SCAN puts the magnetic metals Cr, Fe and Co too low in energy beside many of their compounds, so one that has been made can seem unstable, most of all where that element is among its competing phases. In our tests, the formation energies of CoSb, Co₂P, Zr₂Co, HfCo₂, FeGe, FeSi and Cr₃Si lay about 0.1 to 0.2 eV per atom above measured ones, but those of Pt's alloys with Cr or Fe (CrPt₃, FePt, FePt₃ and Fe₃Pt) lay about as far below."], "structure": {"cell": {"a": 3.969, "b": 8.06, "c": 4.726}, "sites": [["Ti", "4c", 0, 0.2999, 0.25], ["Co", "4c", 0, 0.6095, 0.25], ["Cu", "4a", 0, 0, 0]], "relaxed_in": "r²SCAN", "before_relaxation": {"source": "a guess, made by putting other elements into a known structure and scaling its cell", "space_group": "Cmcm", "cell": {"a": 3.842, "b": 8.538, "c": 4.796}, "sites": [["Ti", "4c", 0, 0.2951, 0.25], ["Co", "4c", 0, 0.5986, 0.25], ["Cu", "4a", 0, 0, 0]]}}, "values": {"formation_energy_eV_per_atom": -0.108, "energy_above_hull_meV_per_atom": 164, "cohesive_energy_eV_per_atom": 4.54, "band_gap_eV": 0.0, "states_at_fermi_level_per_eV_per_atom": 0.76, "unenhanced_sommerfeld_coefficient_mJ_per_K2_per_mol_of_atoms": 1.8, "density_g_per_cm3": 7.48, "volume_Å3_per_atom": 12.6, "magnetic_order": "none", "dimensions_of_bonding": 3, "is_polar": false, "nearest_neighbours_Å": {"Cu–Cu": 2.36, "Co–Cu": 2.47, "Ti–Co": 2.47}, "neighbours": {"Ti": "5 Co (2 at 2.47, 1 at 2.50 and 2 at 2.51 Å), 6 Cu (2 at 2.69 and 4 at 2.82 Å) and 4 Ti at 3.19 Å", "Co": "4 Cu at 2.47 Å and 5 Ti (2 at 2.47, 1 at 2.50 and 2 at 2.51 Å)", "Cu": "2 Cu at 2.36 Å, 4 Co at 2.47 Å and 6 Ti (2 at 2.69 and 4 at 2.82 Å)"}, "shortest_distances_of_other_pairs_Å": {"Co–Co": 2.95}, "lowest_mixture_of_other_formulas": [{"formula": "TiCo", "space_group": "Pm-3m", "share_of_atoms": 0.667, "formation_energy_eV_per_atom": -0.408, "structure_is_from": "the Materials Project"}, {"formula": "Cu", "share_of_atoms": 0.333}], "energy_above_that_mixture_meV_per_atom": 164}, "notes_on_the_results": {"notes": ["Another structure of this formula, one from Alexandria in space group Cmcm too but with its atoms arranged differently, lies 100 meV per atom below the crystal. That structure has a formation energy of −0.208 eV per atom and 12.5 Å³ per atom, and is listed with 6 atoms in its primitive cell. On its own mesh of k-points, that structure's gap is zero in r²SCAN.", "No lower state came from starting with parallel or opposed spins."]}, "run_times": {"relaxation_and_ground_state": ["The learned potential PET-OMat, first guess at the structure, which DFT may not use (6 atoms): 7 s on 4 vCPUs (Intel Xeon).", "r²SCAN single point, 10 runs: from 11 s (6 atoms, 480 k-points, light settings) to 60 s (12 atoms, 240 k-points, spin-polarised, light settings) on 4 vCPUs (Intel Xeon), summing to 4.9 min.", "r²SCAN single point, 2 runs (12 atoms, 240 k-points, spin-polarised, light settings): 9 to 31 s each on 16 vCPUs.", "r²SCAN relaxation (6 atoms, 480 k-points, 7 steps): 32 s on 4 vCPUs (Intel Xeon).", "r²SCAN single point with band energies (6 atoms, 600 k-points, bands at 468 k-points): 8 s on 16 vCPUs (Intel Xeon).", "Together these used 35 vCPU-minutes."]}}